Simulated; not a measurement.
{"formula": "LiBH4", "space_group": "Pnma", "property": "electric field gradients and quadrupole couplings", "method": {"name": "r²SCAN", "program": "dft", "known_error": "In our tests on 74 crystals, 83 quadrupole couplings of various elements lay typically 10% from the measured ones, and within 25% four times in five, though small ones can be far off."}, "notes": ["The gradients are for atoms at rest. Vzz is the tensor's principal value of largest size. A coupling is the size of eQVzz/h, for the isotope's tabulated quadrupole moment Q (Stone, IAEA, INDC(NDS)-0833, 2021). A site's number counts its element's sites in the structure's order.", "Our tests had no ²H.", "The remaining notes are on the crystal's structure and ground state.", "The gap in r²SCAN is typically 20 to 30% too narrow, by our tests."], "structure": {"cell": {"a": 7.189, "b": 4.369, "c": 6.548}, "sites": [["Li", "4c", 0.1563, 0.25, 0.1138], ["B", "4c", 0.3105, 0.25, 0.4257], ["H", "4c", 0.4038, 0.25, 0.2695], ["H", "4c", 0.4105, 0.25, 0.5757], ["H", "8d", 0.2099, 0.0258, 0.4243]], "relaxed_in": "r²SCAN", "starting_structure": "a calculated one from the Materials Project"}, "values": {"sites": {"Li": {"Vzz_1e21_V_per_m2": 0.032, "asymmetry": 0.6, "isotope": "7Li", "quadrupole_coupling_size_MHz": 0.031, "highest_NQR_line_MHz": 0.016}, "B": {"Vzz_1e21_V_per_m2": 0.123, "asymmetry": 0.1, "Vzz_axis": "towards a neighbouring H", "isotope": "11B", "quadrupole_coupling_size_MHz": 0.121, "highest_NQR_line_MHz": 0.06}, "H1": {"Vzz_1e21_V_per_m2": 1.69, "asymmetry": 0.25, "isotope": "2H", "quadrupole_coupling_size_MHz": 0.117, "highest_NQR_line_MHz": 0.095}, "H2": {"Vzz_1e21_V_per_m2": 1.74, "asymmetry": 0.03, "isotope": "2H", "quadrupole_coupling_size_MHz": 0.121, "highest_NQR_line_MHz": 0.091}, "H3": {"Vzz_1e21_V_per_m2": 1.77, "asymmetry": 0.16, "isotope": "2H", "quadrupole_coupling_size_MHz": 0.123, "highest_NQR_line_MHz": 0.097}}}, "ground_state": {"method": "r²SCAN", "program": "dft", "energy_above_hull_meV_per_atom": 0, "magnetic_order": "none"}, "notes_on_the_results": {"notes": ["Among the atoms of B, Vzz lies along 2 different directions.", "By Löwdin's projections, B's p orbital along the axis of Vzz holds 0.95 electrons, and the two across it 1.00 each on average. These counts move charge from anions to cations, so they compare only between sites with like neighbours, and to about 0.03 electron. In our tests an imbalance of under 0.2 electron followed the gradient poorly."]}, "run_times": {"this_property": ["r²SCAN single point with electric field gradients (24 atoms, 200 k-points): 6 s on 4 vCPUs (AMD EPYC).", "r²SCAN single point (24 atoms, 200 k-points): 9 s on 4 vCPUs (AMD EPYC).", "Together these used 60 vCPU-seconds."]}}